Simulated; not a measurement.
{"formula": "Zn2(C6H10O2N3)(HPO4)(PO4)·H2O", "space_group": "P-1", "property": "a calculation that gave no result", "of": {"calculation": "a search for hops corrected by DFT", "settings": {"ion": "Zn", "by": "vacancy", "directions": 1}}, "method": {"name": "a search for hops corrected by DFT, for the crystal as relaxed in r²SCAN+rVV10", "program": "UPET 0.3.1, and the DFT code"}, "notes": ["The remaining notes are on the crystal's structure and ground state.", "The gap in r²SCAN+rVV10 is typically 20 to 30% too narrow, by our tests."], "structure": {"cell": {"a": 8.575, "b": 8.933, "c": 9.623, "alpha": 85.71, "beta": 84.21, "gamma": 74.31}, "sites": [["N", "2i", 0.0257, 0.4811, 0.2755], ["N", "2i", 0.1404, 0.664, 0.7024], ["N", "2i", 0.3654, 0.1255, 0.123], ["H", "2i", 0.0488, 0.7976, 0.8842], ["H", "2i", 0.0835, 0.5653, 0.2952], ["H", "2i", 0.161, 0.4924, 0.5532], ["H", "2i", 0.1878, 0.857, 0.0795], ["H", "2i", 0.1719, 0.3506, 0.9569], ["H", "2i", 0.2318, 0.7166, 0.66], ["H", "2i", 0.2091, 0.5092, 0.0326], ["H", "2i", 0.2511, 0.0824, 0.7923], ["H", "2i", 0.2839, 0.1127, 0.2062], ["H", "2i", 0.3387, 0.0811, 0.0353], ["H", "2i", 0.3842, 0.1657, 0.7511], ["H", "2i", 0.4015, 0.3319, 0.1841], ["H", "2i", 0.4799, 0.0573, 0.1482], ["Zn", "2i", 0.2423, 0.0147, 0.5059], ["Zn", "2i", 0.4146, 0.6153, 0.3047], ["C", "2i", 0.0394, 0.7064, 0.8208], ["C", "2i", 0.0663, 0.3851, 0.164], ["C", "2i", 0.0995, 0.5503, 0.6457], ["C", "2i", 0.1999, 0.39, 0.054], ["C", "2i", 0.3668, 0.2905, 0.0908], ["C", "2i", 0.4994, 0.7073, 0.0269], ["P", "2i", 0.0765, 0.8671, 0.2875], ["P", "2i", 0.4665, 0.2565, 0.459], ["O", "2i", 0.0737, 0.8874, 0.1229], ["O", "2i", 0.1001, 0.1155, 0.6595], ["O", "2i", 0.1483, 0.9905, 0.3365], ["O", "2i", 0.1791, 0.7012, 0.3237], ["O", "2i", 0.3469, 0.1001, 0.8276], ["O", "2i", 0.3528, 0.8158, 0.5924], ["O", "2i", 0.3634, 0.1531, 0.422], ["O", "2i", 0.3761, 0.8199, 0.0257], ["O", "2i", 0.4073, 0.4172, 0.3875], ["O", "2i", 0.4556, 0.2707, 0.6195], ["O", "2i", 0.4754, 0.4073, 0.8851]], "relaxed_in": "r²SCAN+rVV10", "starting_structure": "a measured one from the Crystallography Open Database"}, "ground_state": {"method": "r²SCAN+rVV10", "program": "dft", "energy_above_hull_meV_per_atom": 101, "magnetic_order": "none"}, "notes_on_the_results": {"notes": ["No barrier is given for Zn by vacancies, since DFT didn't settle the saddle in 10 steps from the learned potential's structure. The search ran in the learned potential PET-MAD, in a supercell of 74 atoms that repeats every 8.6 Å, with the crystal's lattice held. The vacancy is made by removing Zn²⁺, against a uniform background charge. As the potential relaxes it in this supercell, without DFT, the vacancy is lowest at Zn2. It is 0.40 eV higher at Zn1. Energies are counted from the vacancy's lowest form, and the potential's values, in the same supercell, are in brackets. Those values and all of the potential's other figures below come from structures that the potential relaxed and DFT didn't. The vacancy's hops calculated in r²SCAN+rVV10 are one from Zn2 to Zn2, of 4.34 Å, with its saddle at 1.43 eV (1.33); one from Zn1 to Zn1, of 4.25 Å, at 1.84 eV (1.56). DFT's steps broke off before they had settled the saddle at 1.84 eV, so that energy is only the last step's, and is no result. The potential's own energies, on structures that it relaxed and DFT didn't, give 1.56 eV in this supercell. Taken as they stand, DFT's give a path along [1 −1 0] at 1.84 eV. That figure comes from a run that broke down, so it is no result. The path also needs 1 other kind of hop, with a lower saddle, which only the potential calculated. In the supercell the potential has 1.56 eV for the saddle that limits its own easiest path, and on the same structures, with no atom moved, a second potential, PET-OMat, has 1.72 eV."]}, "run_times": {"this_calculation": ["The learned potential PET-MAD, relaxations and nudged elastic bands for a vacancy's hops, then single points of the smaller cell in PET-OMat (73 atoms, at least 6 paths, minima and saddles relaxed again with 295 atoms): 31 min on 16 vCPUs (Intel Xeon).", "The learned potential PET-MAD, finite-difference Hessian to precondition DFT's steps, 3 runs (73 atoms): 56 to 58 s each on 4 vCPUs (Intel Xeon), summing to 2.9 min.", "r²SCAN+rVV10 single point, 16 runs (73 atoms, 1 k-point, charged cell): 14 to 24 s each on 4 vCPUs (Intel Xeon), summing to 5.3 min.", "Together these used 8.8 vCPU-hours."]}}